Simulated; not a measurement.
{"formula": "Mg2Ag7Sn2Bi", "space_group": "Cmmm", "property": "band gap", "method": {"name": "HSE06, without phonons or spin–orbit coupling, but for the values that name the coupling", "program": "dft", "known_error": "In our tests HSE06 closed several narrow gaps, of up to 0.3 eV, and an optical one of 0.75 eV. A zero can also be false where the real crystal has a lower symmetry."}, "notes": ["The remaining notes are on the crystal's structure and ground state.", "r²SCAN puts grey tin, the reference for Sn, about 0.1 eV per atom too far below white tin, the metal (against the real difference in Mehl et al., arXiv:2010.07168). So a metal's formation energy can be about 0.1 eV too high for each Sn atom, as our fit to measured intermetallics also finds, with a wide scatter. That changes its energy above the hull only where elemental Sn is a competing phase."], "structure": {"cell": {"a": 5.963, "b": 6.285, "c": 13.208}, "sites": [["Mg", "4k", 0, 0, 0.317], ["Ag", "2a", 0, 0, 0], ["Ag", "4h", 0.2441, 0, 0.5], ["Ag", "8m", 0.25, 0.25, 0.1676], ["Sn", "4l", 0, 0.5, 0.3161], ["Bi", "2b", 0.5, 0, 0]], "relaxed_in": "r²SCAN", "starting_structure": "a calculated one from the Alexandria database"}, "values": {"band_gap_eV": 0.0, "band_gap_with_spin_orbit_eV": 0.0}, "ground_state": {"method": "r²SCAN", "program": "dft", "energy_above_hull_meV_per_atom": 111, "band_gap_eV": 0.0, "band_gap_with_spin_orbit_eV": 0.0, "magnetic_order": "none"}, "notes_on_the_results": {"notes": ["When HSE06 is made self-consistent with spin–orbit coupling, there is still no gap."]}, "run_times": {"this_property": ["HSE06 single point with band energies (12 atoms, 98 k-points, bands at 13 k-points): 26 s on 16 vCPUs (AMD EPYC).", "r²SCAN+SOC single point with band energies (12 atoms, 120 k-points, with a search for the band edges over many further k-points): 34 s on 16 vCPUs (Intel Xeon).", "HSE06+SOC single point with band energies (12 atoms, 98 k-points, bands at 5 k-points): 6.5 min on 32 vCPUs (Intel Xeon).", "Together these used 3.8 vCPU-hours."]}}